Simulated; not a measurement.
{"what": "The least recoil energy that knocks Br off a surface, as in sputtering and in the ion step of plasma atomic layer etching", "surface": "bare Al(110), then modified (added Br: 1 in the cell, or 1.1 per nm²)", "kick": "It's given to the Br atom, along the outward normal.", "series": "Other records change the material, its ending, the modifier, its coverage, the kicked atoms or the angle.", "method": "Born–Oppenheimer molecular dynamics in plane-wave PAW DFT, with r²SCAN in VASP, a cutoff of 400 eV and no dipole correction. It has a shifted 2×2 mesh, Gaussian smearing of 0.2 eV, whose free energy it follows, and the PAW files Al and Br.", "search": "The kicked atoms are given one common velocity, and the rest start still, at 0 K. Velocity Verlet moves them on VASP's forces, with no thermostat and a time step that keeps each move under about 0.1 Å. As bonds stretch, the electrons are solved again from spin-polarised starts, and a lower state is taken. A trial near the threshold then goes back to about where that state became the lower. The energy that it still gains is added to the outward motion of the kicked atoms and their ligands. A trial ends once the leading atom has turned back, or has come clear, with whatever it carries, by 2.5 Å more than the covalent radii's sum and at least 4 Å, or by 0.8 Å less once it's over the whole slab and pulled by under 0.2 eV/Å. One that does neither in 1.6 ps or 700 steps, or that nears the slab's next image, counts as not leaving. One that is clear counts as leaving if it has energy to spare. That is its kinetic energy along the normal, less the binding that remains and the numerical drift of the total energy, of which a hot molecule, or one with atoms that weren't kicked, is charged only its rise's share. The binding comes from the slab and the fragment calculated apart, each neutral and as it stands. Kicks are tried until one that takes it off and one that doesn't lie within 6%. That assumes that a stronger kick never does less, which can fail where the atom runs into others or can take them with it. Where that seemed likely, a weaker kick was tried too.", "limits": "This is one site and one direction, and counts only the first flight. What leaves is taken to be neutral, and the electrons stay in their lowest state that was found. Their total spin is free to change, which a real flight may be too quick for, and would then cost more. There are no vibrations, which would spread the threshold, and no spin–orbit coupling, which would lower it for a heavy open-shell atom. It isn't the ion energy at which sputtering begins, since an ion passes on only part of its energy, and that has to be turned outwards.", "check_against_measurements": "Three thresholds in r²SCAN were checked against electron-beam damage. A threshold's largest part is the energy to free an atom, which was checked by 24 elements' cohesive energies, without zero-point or spin–orbit terms. In r²SCAN those are a mean of 0.36 eV (6%) off, and the differences between elements 0.51 eV (25%), of which 94% have the right sign. The three thresholds meet the marks that were set beforehand, but those differences miss theirs, of 20%, so a comparison between elemental solids is rough. Its bonds to other elements weren't checked.", "slab": "Al₆₄Br, over 90 Å². The slab was cut from the bulk crystal, with 8 atomic layers. The lowest 3 are held at the bulk's places. The modified layer is the lowest, in r²SCAN+rVV10 in our DFT code, of those that learned potentials proposed after 6,352 trial structures. A plasma leaves a layer that is less ordered, and often thicker. Its lattice is r²SCAN+rVV10's, from our DFT code. Its free atoms were relaxed in r²SCAN in VASP, to a largest force of 0.04 eV/Å.", "threshold_in_r²SCAN": {"eV": 3.24, "between_eV": [3.204, 3.392], "found": "where the spare energy vanishes, by interpolation", "the_Br_leaves_just_above_it_as": "BrAl"}, "the_kicked_atoms": {"about": "In r²SCAN, before the kick. Bonds are judged by distance, up to 1.25 times the covalent radii's sum, but none is counted between a compound's cations, and only one for an H on a non-metal. Bader's charges scatter by about 0.1 e between like atoms.", "kicked_mass_Da": 79.9, "depth_of_the_Br_under_the_highest_atom_Å": 0.0, "bonds_to_the_rest_Å": {"Br–Al": [2.32]}, "Bader_charges_e": {"the_kicked_Br": -0.79, "mean_of_the_atoms_that_hold_it": {"Al": 0.64}}}, "frozen_removal_energy": {"about": "The energy to take the kicked atoms far away with every atom frozen, theirs and the slab's, as single points on the r²SCAN structure. The slab and the free atoms are each neutral, and each the lowest that a few starting spins led to. The other methods start from r²SCAN's electronic states, and only rVV10 has long-range dispersion. Nothing relaxes, so it's more than a desorption energy.", "eV": {"r²SCAN": 3.37, "r²SCAN+rVV10": 3.47, "PBEsol": 3.45, "RPBE": 3.0}, "the_methods": "agree that it costs energy", "spread_eV": 0.47, "spread_%_of_r²SCAN's": 14.1, "moments_in_r²SCAN_μB": {"free Br": 1, "the slab that is left": 0.0}}, "trials_in_r²SCAN": [{"kick_eV": 3.027, "outcome": "BrAl comes clear, but would fall back", "after_fs": 320, "steps_calculated": 86, "highest_rise_Å": 3.08, "kinetic_energy_along_the_normal_eV": 0.03, "binding_that_remains_eV": 0.2, "spare_eV": -0.18, "drift_of_the_total_energy_%_of_the_kick": 0.6}, {"kick_eV": 3.204, "outcome": "BrAl comes clear, but would fall back", "after_fs": 232, "steps_calculated": 64, "highest_rise_Å": 2.84, "kinetic_energy_along_the_normal_eV": 0.18, "binding_that_remains_eV": 0.18, "spare_eV": -0.01, "drift_of_the_total_energy_%_of_the_kick": 0.6}, {"kick_eV": 3.392, "outcome": "BrAl leaves", "after_fs": 226, "steps_calculated": 63, "highest_rise_Å": 3.03, "kinetic_energy_along_the_normal_eV": 0.26, "binding_that_remains_eV": 0.19, "spare_eV": 0.06, "drift_of_the_total_energy_%_of_the_kick": 0.5}, {"kick_eV": 3.579, "outcome": "BrAl leaves", "after_fs": 227, "steps_calculated": 64, "highest_rise_Å": 3.22, "kinetic_energy_along_the_normal_eV": 0.35, "binding_that_remains_eV": 0.18, "spare_eV": 0.16, "drift_of_the_total_energy_%_of_the_kick": 0.7}, {"kick_eV": 4.678, "outcome": "BrAl leaves", "after_fs": 161, "steps_calculated": 50, "highest_rise_Å": 3.01, "kinetic_energy_along_the_normal_eV": 0.94, "binding_that_remains_eV": 0.18, "spare_eV": 0.75, "drift_of_the_total_energy_%_of_the_kick": 0.4}, {"kick_eV": 5.011, "outcome": "BrAl leaves", "after_fs": 185, "steps_calculated": 55, "highest_rise_Å": 3.56, "kinetic_energy_along_the_normal_eV": 0.84, "binding_that_remains_eV": 0.18, "spare_eV": 0.63, "drift_of_the_total_energy_%_of_the_kick": 0.7}], "the_slowest_flight_that_left": {"about": "In r²SCAN, after the kick of 3.392 eV. The rise, the kinetic energy and the pull are along the normal, for the centre of mass of the kicked atoms with any ligands that hung on them, less any that have broken away. Their moment is that within the PAW spheres, which hold only part of it.", "columns": ["fs", "rise_Å", "kinetic_energy_eV", "the_cell's_potential_energy_eV", "pull_back_eV_per_Å", "moment_μB"], "rows": [[21.43, 0.58, 2.62, 0.67, 1.8, 0.0], [40.32, 1.02, 1.83, 1.23, 1.8, 0.0], [67.59, 1.51, 0.93, 1.8, 1.87, 0.0], [121.31, 2.01, 0.24, 2.32, -3.09, 0.0], [156.3, 2.5, 0.97, 2.34, 1.55, 0.0], [210.84, 3.01, 0.04, 2.74, 1.88, 0.0]], "hardest_pull_eV_per_Å": 1.97, "at_a_rise_of_Å": 1.76, "as_BrAl_comes_clear": {"angle_from_the_normal_deg": 1, "kinetic_energy_of_its_sideways_motion_eV": 0.0, "kinetic_energy_of_its_rotation_and_vibration_eV": 0.71, "kinetic_energy_of_the_slab_eV": 0.08, "largest_move_of_an_atom_of_the_slab_Å": 0.15}}, "least_energy_of_a_particle_that_could_give_the_kick": {"about": "By the kinematics of one elastic head-on collision, from the r²SCAN threshold. They hold only for one direct hit from behind the atom, as by an electron that has crossed a thin foil, and aren't thresholds for a plasma's ions.", "an_ion_eV": {"He": 17.8, "Ne": 5.03, "Ar": 3.64, "Kr": 3.24, "Xe": 3.44}, "an_electron_keV": 107.0}, "tests_of_the_method": {"The frozen removal energy in r²SCAN on a shifted 3×4 mesh": {"eV": 3.23, "difference_eV": -0.14, "difference_%": -4.0}, "The frozen removal energy in r²SCAN with harder or semicore PAW files at 600 eV": {"eV": 3.37, "difference_eV": 0.0, "difference_%": 0.1}}, "structure": {"about": "In Å, with atoms counted from 0.", "cell": [[11.281, 0.0, 0.0], [0.0, 7.977, 0.0], [0.0, 0.0, 26.3]], "symbols": ["Al", "Al", "Al", "Al", "Al", "Al", "Al", "Al", "Al", "Al", "Al", "Al", "Al", "Al", "Al", "Al", "Al", "Al", "Al", "Al", "Al", "Al", "Al", "Al", "Al", "Al", "Al", "Al", "Al", "Al", "Al", "Al", "Al", "Al", "Al", "Al", "Al", "Al", "Al", "Al", "Al", "Al", "Al", "Al", "Al", "Al", "Al", "Al", "Al", "Al", "Al", "Al", "Al", "Al", "Al", "Al", "Al", "Al", "Al", "Al", "Al", "Al", "Al", "Al", "Br"], "positions": [[1.41, 1.994, 2.0], [1.41, 5.983, 2.0], [4.23, 1.994, 2.0], [4.23, 5.983, 2.0], [7.051, 1.994, 2.0], [7.051, 5.983, 2.0], [9.871, 1.994, 2.0], [9.871, 5.983, 2.0], [2.82, 3.988, 3.41], [2.82, 0.0, 3.41], [5.64, 3.988, 3.41], [5.64, 0.0, 3.41], [8.461, 3.988, 3.41], [8.461, 0.0, 3.41], [0.0, 3.988, 3.41], [0.0, 0.0, 3.41], [4.23, 5.983, 4.82], [4.23, 1.994, 4.82], [7.051, 5.983, 4.82], [7.051, 1.994, 4.82], [9.871, 5.983, 4.82], [9.871, 1.994, 4.82], [1.41, 5.983, 4.82], [1.41, 1.994, 4.82], [5.64, 0.0, 6.231], [5.64, 3.988, 6.239], [8.463, 0.0, 6.245], [8.465, 3.988, 6.24], [0.0, 0.0, 6.259], [0.0, 3.988, 6.25], [2.817, 0.0, 6.245], [2.816, 3.988, 6.24], [7.054, 1.989, 7.718], [7.054, 5.988, 7.718], [9.875, 2.003, 7.736], [9.875, 5.973, 7.736], [1.406, 2.003, 7.736], [1.406, 5.973, 7.736], [4.227, 1.989, 7.718], [4.227, 5.988, 7.718], [8.475, 3.988, 9.142], [8.449, 0.0, 9.118], [0.0, 3.989, 9.171], [0.0, 0.0, 9.162], [2.806, 3.988, 9.142], [2.832, 0.0, 9.118], [5.64, 3.988, 9.114], [5.64, 0.0, 9.114], [9.872, 6.012, 10.647], [9.872, 1.965, 10.646], [1.408, 6.012, 10.647], [1.409, 1.965, 10.646], [4.235, 5.979, 10.58], [4.235, 1.998, 10.58], [7.045, 5.979, 10.581], [7.045, 1.997, 10.58], [0.0, 0.0, 12.035], [0.0, 3.988, 11.916], [2.879, 0.0, 11.867], [2.825, 3.988, 11.886], [5.64, 0.0, 11.873], [5.64, 3.988, 11.883], [8.402, 0.0, 11.868], [8.456, 3.988, 11.886], [0.009, 0.005, 14.353]], "held_atoms": [0, 1, 2, 3, 4, 5, 6, 7, 8, 9, 10, 11, 12, 13, 14, 15, 16, 17, 18, 19, 20, 21, 22, 23], "kicked_atoms": [64], "direction_of_the_kick": [0, 0, 1], "moves_of_over_0.2_Å_by_the_end_of_the_trial_at_3.392_eV": {"Al 56": [0.02, 0.02, 2.98], "Br 64": [0.0, 0.0, 3.03]}}, "run_times": ["r²SCAN relaxation in VASP (65 atoms): 1,148 s on 32 vCPUs (AMD EPYC).", "single point in VASP (r²SCAN), 12 runs (63 to 65 atoms): 161 to 546 s each on 32 vCPUs (AMD EPYC, Intel Xeon).", "single points of a free atom or molecule in VASP, in several spin states (r²SCAN), 8 runs (1 to 2 atoms): 40 to 115 s each on 16 vCPUs (AMD EPYC, Intel Xeon).", "a leg of a r²SCAN trajectory in VASP, 7 runs (65 atoms): 703 to 6,599 s each on 32 vCPUs (AMD EPYC, Intel Xeon).", "single points in VASP (r²SCAN, r²SCAN+rVV10, PBEsol, RPBE), 2 runs (64 to 65 atoms): 150 to 326 s each on 32 vCPUs (AMD EPYC).", "single points of a free atom or molecule in VASP, in several spin states (r²SCAN, r²SCAN+rVV10, PBEsol, RPBE) (1 atoms): 83 s on 16 vCPUs (AMD EPYC).", "r²SCAN single point in VASP, with Bader's charges by critic2 (65 atoms): 163 s on 32 vCPUs (AMD EPYC)."]}